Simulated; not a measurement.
{"formula": "Rb3Ce2AcS6", "space_group": "C2/m", "property": "orbital make-up of the electronic states", "method": {"name": "r²SCAN+rVV10, with Löwdin's projections of the states", "program": "our DFT code", "known_error": "In our tests on 61 crystals, our DFT code and VASP agreed within 0.05 eV on a centre and 1 point on a share nine times in ten, but another choice of orbitals often changes a share by 10 to 60% of itself, and typically moves a centre by 0.1 eV, or by 0.3 for an early metal's d and 0.7 for a metal's p."}, "notes": ["Our DFT code projects the states on free atoms' orbitals, made orthogonal by Löwdin's method, and our own script averages over energy, so counts and shares are approximate.", "A shell's centre is the mean energy of the middle 80% of its filled states, over all its element's atoms, and its marks are the means around their 10% and 90% points. Its count includes its share of the bonds, so a formally empty shell has one too.", "Energies are from the valence-band top, and states are counted down to −12 eV, or −17 for Rb 4p, Ce 5d, Ac 6d and S 3p. A shell may have gaps between its marks, so its centre is a mean and needn't be a level. Weight in a distant band can pull a mark far out, and the centre too.", "The shares of the highest filled and the lowest empty state are means over any states that are degenerate with them. Those within 0.3 eV can differ, since a flatter band nearby can outweigh that state.", "The rest of the states lies in shells that aren't named, such as most elements' outer s, or in no orbital, as between the atoms. Most metals' empty p shells aren't projected on, so their neighbours' counts and shares take in part of that weight.", "The d shells of Ce and Ac are wide enough to take in part of the neighbours' states, so their weight in the filled states can be too high.", "The f shell of Ac is empty in the free atom, so its count is mixed in from other states, and its weight in the filled states depends much on the projection.", "These states are calculated without spin–orbit coupling, which would split Ce 4f and Rb 4p.", "The remaining notes are on the crystal's structure and ground state.", "r²SCAN leaves the 4f electron of trivalent Ce at the Fermi level, which can make an insulator a metal. A partly filled 4f shell has several states in r²SCAN, and a calculation can end in one that is up to 0.1 eV per atom above the lowest.", "r²SCAN+rVV10 can choose the wrong magnetic order, or give one to a crystal that really has none."], "caution": "The crystal's structure or ground state is in some doubt; see the notes after the results.", "structure": {"cell": {"a": 7.461, "b": 12.923, "c": 8.005, "beta": 108.12}, "sites": [["Rb", "2a", 0, 0, 0], ["Rb", "4g", 0, 0.3342, 0], ["Ce", "4h", 0, 0.1668, 0.5], ["Ac", "2d", 0, 0.5, 0.5], ["S", "4i", 0.2237, 0, 0.7016], ["S", "8j", 0.2391, 0.3282, 0.7017]], "relaxed_in": "r²SCAN+rVV10", "starting_structure": "a calculated one from the Alexandria database"}, "values": {"filled_shells": {"Rb 4p": {"electrons_per_atom": 6.0, "centre_eV": -11.72, "lower_mark_eV": -12.3, "upper_mark_eV": -11.5}, "Ce 5d": {"electrons_per_atom": 1.7, "centre_eV": null, "lower_mark_eV": null, "upper_mark_eV": -2.7}, "Ce 4f": {"electrons_per_atom": 1.2, "centre_eV": -0.25, "lower_mark_eV": -2.4, "upper_mark_eV": 0.0}, "Ac 6d": {"electrons_per_atom": 1.7, "centre_eV": null, "lower_mark_eV": null, "upper_mark_eV": -2.7}, "Ac 5f": {"electrons_per_atom": 0.4, "centre_eV": -2.75, "lower_mark_eV": -5.9, "upper_mark_eV": -2.2}, "S 3p": {"electrons_per_atom": 4.9, "centre_eV": -2.9, "lower_mark_eV": -3.7, "upper_mark_eV": -2.2}}, "shares_within_0.3_eV_of_the_valence_band_top_percent": {"Ce 4f": 99}, "shares_within_0.3_eV_of_the_conduction_band_bottom_percent": {"Ce 4f": 84, "Ce 5d": 6, "Ac 6d": 4, "S 3p": 3, "the rest": 4}, "shares_of_the_highest_filled_state_percent": {"Ce 4f": 100}, "shares_of_the_lowest_empty_state_percent": {"Ce 5d": 48, "Ac 6d": 24, "S 3p": 6, "Ce 4f": 1, "the rest": 22}}, "ground_state": {"method": "r²SCAN+rVV10", "program": "our DFT code", "energy_above_hull_meV_per_atom": 4, "magnetic_order": "antiferromagnetic", "kind_of_order_is_decided_in_this_method": false}, "notes_on_the_results": {"notes": ["Part of Ce 5d lies far down, among the s bands, which pull its lower mark down to −12.5 eV, and can pull its centre too, which comes out at −4.24 eV, so neither is given as a value.", "Part of Ac 6d lies far down, among the s bands, which pull its lower mark down to −12.8 eV, and can pull its centre too, which comes out at −4.71 eV, so neither is given as a value.", "The highest energy at which Rb 4p holds most of the states is −11.22 eV, and the next band begins 6.95 eV above that.", "The remaining notes are on the crystal's structure and ground state.", "The magnetic order is undecided, since the lowest states are too close to rank with confidence.", "The gap depends on the order: in r²SCAN+rVV10 and on the same k-points, another state, with a net moment of 2.0 μB per formula unit, has a gap that is 0.11 eV narrower.", "Beside the open 4f shell of trivalent Ce, the gap in r²SCAN+rVV10 usually opens at the 4f levels, and one of this size was typically a third of HSE06's in our tests."]}, "run_times": {"this_property": ["Our DFT code, r²SCAN+rVV10 single point with density of states (12 atoms, 4×4×4 k-mesh, 648-point k-mesh for the density of states, spin-polarised): 4.0 min on 16 vCPUs (Intel Xeon)."]}}